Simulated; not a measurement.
{"formula": "BaLa2Ru", "space_group": "R-3m", "property": "relaxed structure and formation energy", "method": {"name": "r²SCAN", "program": "dft", "known_error": "On alloys and other crystals with few anions or none in our tests, it missed measured formation enthalpies by 0.05 eV per atom and volumes by 1.5% on average. Its competing phases and elements may have used any of our builds. Put on one zero, their energies agreed within 0.13 meV per atom in nine of ten, but about one magnetic run in fifty ended in another state."}, "notes": ["A learned potential took the relaxation's first steps, and DFT finished it. No distortion of lower symmetry was looked for, except any that an order of spins or orbitals brings, so the crystal may be unstable against one.", "In our tests the cohesive energies of 22 transition metals missed by 0.4 eV per atom on average, and a compound carries its elements' errors in proportion.", "The states at the Fermi level are averaged over about 0.1 eV."], "values": {"formation_energy_eV_per_atom": null, "energy_above_hull_meV_per_atom": null, "cohesive_energy_eV_per_atom": 4.2, "band_gap_eV": 0.0, "states_at_fermi_level_per_eV_per_atom": 0.61, "unenhanced_sommerfeld_coefficient_mJ_per_K2_per_mol_of_atoms": 1.43, "density_g_per_cm3": 5.38, "volume_Å3_per_atom": 39.82, "magnetic_order": "antiferromagnetic", "kind_of_order_is_decided_in_this_method": true, "net_moment_μB_per_formula_unit": 0.0, "dimensions_of_bonding": 3, "is_polar": false, "nearest_neighbours_Å": {"La–Ru": 2.85, "Ba–Ba": 4.23}, "neighbours": {"Ba": "6 Ba at 4.23 Å and 6 La at 4.42 Å [cuboctahedron]", "La": "3 Ru at 2.85 Å, 9 La (3 at 3.81 and 6 at 4.23 Å) and 3 Ba at 4.42 Å", "Ru": "6 La at 2.85 Å [octahedron, angles 84 to 96°]"}, "lowest_mixture_of_other_formulas": [{"formula": "La2Ru", "space_group": "Pnma", "share_of_atoms": 0.75, "formation_energy_eV_per_atom": -0.319, "structure_is_from": "OQMD"}, {"formula": "Ba", "share_of_atoms": 0.25}], "energy_above_that_mixture_meV_per_atom": null}, "structure": {"cell": {"a": 4.229, "c": 30.843}, "sites": [["Ba", "3a", 0, 0, 0], ["La", "6c", 0, 0, 0.214], ["Ru", "3b", 0, 0, 0.5]], "relaxed_in": "r²SCAN", "before_relaxation": {"source": "a calculated one from the Alexandria database", "space_group": "R-3m", "cell": {"a": 4.223, "c": 30.509}, "sites": [["Ba", "3a", 0, 0, 0], ["La", "6c", 0, 0, 0.2151], ["Ru", "3b", 0, 0, 0.5]]}}, "notes_on_the_results": {"notes": ["The hull is built from a list of measured and predicted phases of these elements, in the same method. Most of those were relaxed by a learned potential and then loosely by DFT, which in a few left the potential's cell as it was. Unlike the crystal, the competing phases and elements weren't searched for opposed orders of spins that no one atom holds, which could lower some of them.", "The formation energy is relative to bcc Ba, double hcp La and hcp Ru. The magnetic state that is counted for Ba and La may not be the lowest in this method, and a lower one would raise the formation energy.", "Another structure of this formula, one from Alexandria in space group Pmmn, lies 48 meV per atom below the crystal. That structure has 38.7 Å³ per atom, and is listed with 8 atoms in its primitive cell. On its own mesh of k-points, that structure's gap is zero in r²SCAN.", "Each spin is spread over several atoms or lies between them. The spin density's absolute value adds up to 0.91 μB per formula unit, and the moments within atomic spheres, without their signs, to 0.15. The state that counts as parallel spins has a net moment of 0.19 μB per formula unit, though part of that state's own spin density is opposed, so that its absolute value adds up to 0.78. DFT often gives a metal weak moments that the real one lacks, so this one's may not be real."]}, "run_times": {"relaxation_and_ground_state": ["The learned potential PET-MAD, first guess at the structure, which DFT may not use (4 atoms): 10 s on 4 vCPUs (Intel Xeon).", "r²SCAN single point, 6 runs: from 7 s (4 atoms, 338 k-points, light settings) to 43 s (4 atoms, 392 k-points, spin-polarised, light settings) on 4 vCPUs (Intel Xeon), summing to 2.5 min.", "r²SCAN single point, 2 runs (8 atoms, 196 k-points, spin-polarised, light settings): 44 to 46 s each on 16 vCPUs (Intel Xeon).", "r²SCAN relaxation, 3 runs (4 atoms): from 9 s (1,728 k-points, 5 steps) to 24 s (338 k-points, spin-polarised, 7 steps) on 16 vCPUs, summing to 55 s.", "r²SCAN single point, 6 runs (spin-polarised): from 22 s (4 atoms, 98 k-points, light settings) to 8.0 min (8 atoms, 968 k-points) on 4 vCPUs (Intel Xeon), summing to 21 min.", "r²SCAN single point (8 atoms, 2,048 k-points, spin-polarised): 4.7 min on 16 vCPUs (Intel Xeon).", "r²SCAN relaxation (8 atoms, 968 k-points, spin-polarised, 4 steps): 2.9 min on 16 vCPUs (Intel Xeon).", "r²SCAN single point with band energies (8 atoms, 968 k-points, bands at 111 k-points, spin-polarised): 5.6 min on 4 vCPUs (Intel Xeon).", "Together these used 4.6 vCPU-hours."]}}